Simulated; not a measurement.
{"formula": "Ag5Ga", "space_group": "C2/m", "property": "orbital make-up of the electronic states", "method": {"name": "r²SCAN, with Löwdin's projections of the states", "program": "our DFT code", "known_error": "In our tests on 61 crystals, our DFT code and VASP agreed within 0.05 eV on a centre and 1 point on a share nine times in ten, but another choice of orbitals often changes a share by 10 to 60% of itself, and typically moves a centre by 0.1 eV, or by 0.3 for an early metal's d and 0.7 for a metal's p."}, "notes": ["Our DFT code projects the states on free atoms' orbitals, made orthogonal by Löwdin's method, and our own script averages over energy, so counts and shares are approximate.", "A shell's centre is the mean energy of the middle 80% of its filled states, over all its element's atoms, and its marks are the means around their 10% and 90% points. Its count includes its share of the bonds, so a formally empty shell has one too.", "Energies are from the Fermi level, and states are counted down to −12 eV, or −17 for Ga 4s and Ga 4p. A shell may have gaps between its marks, so its centre is a mean and needn't be a level. Weight in a distant band can pull a mark far out, and the centre too.", "Densities of states are of both spins, and are converged to about 5%, except beside narrow peaks and in dips. Those at the Fermi level are averaged over about 0.1 eV, so beside a steep edge they take in its tail."], "caution": "Some of these results are doubtful; see the notes after them.", "values": {"filled_shells": {"Ag 4d": {"electrons_per_atom": 9.8, "centre_eV": -4.98, "lower_mark_eV": -6.3, "upper_mark_eV": -3.7}, "Ga 4s": {"electrons_per_atom": 1.5, "centre_eV": -6.4, "lower_mark_eV": -8.7, "upper_mark_eV": -1.4}, "Ga 4p": {"electrons_per_atom": 2.6, "centre_eV": -3.31, "lower_mark_eV": -6.5, "upper_mark_eV": -0.5}}, "states_at_the_fermi_level_per_eV_per_atom": 0.27, "mean_states_per_eV_per_atom_in_ranges_from_the_fermi_level": {"−1.5 to 0 eV": 0.27, "−0.3 to 0 eV": 0.28, "0 to 0.3 eV": 0.28, "0 to 1.5 eV": 0.26}, "shares_at_the_fermi_level_percent": {"Ga 4p": 35, "Ag 4d": 14, "Ga 4s": 7, "the rest": 44}, "states_at_the_fermi_level_per_eV_per_atom_of_its_element": {"Ag 4d": 0.047, "Ga 4s": 0.11, "Ga 4p": 0.56}}, "structure": {"cell": {"a": 9.139, "b": 4.125, "c": 5.763, "beta": 109.75}, "sites": [["Ag", "2a", 0, 0, 0], ["Ag", "4i", 0.3279, 0, 0.6672], ["Ag", "4i", 0.3403, 0, 0.1731], ["Ga", "2c", 0, 0, 0.5]], "relaxed_in": "r²SCAN", "starting_structure": "a calculated one from the Alexandria database"}, "ground_state": {"method": "r²SCAN", "program": "our DFT code", "energy_above_hull_meV_per_atom": 18, "magnetic_order": "none"}, "notes_on_the_results": {"notes": ["Within 1.5 eV of the Fermi level the density of states, per eV and atom and averaged over about 0.1 eV, is highest (0.31) at −0.85 eV. Within 1.5 eV of the Fermi level it is lowest (0.23) at the lower end of that range.", "The rest of the states lies in shells that aren't named, such as most elements' outer s, or in no orbital, as between the atoms. At the Fermi level it is so large that the named shells are a poor description. Most metals' empty p shells aren't projected on, so their neighbours' counts and shares take in part of that weight."]}, "run_times": {"this_property": ["Our DFT code, r²SCAN single point with density of states (6 atoms, 700 k-points, 3,888-point k-mesh for the density of states): 31 s on 16 vCPUs (AMD EPYC)."]}}